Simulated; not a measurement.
{"formula": "ScIrAl", "space_group": "Pnma", "property": "orbital make-up of the electronic states", "method": {"name": "r²SCAN, with Löwdin's projections of the states", "program": "our DFT code", "known_error": "In our tests on 61 crystals, our DFT code and VASP agreed within 0.05 eV on a centre and 1 point on a share nine times in ten, but another choice of orbitals often changes a share by 10 to 60% of itself, and typically moves a centre by 0.1 eV, or by 0.3 for an early metal's d and 0.7 for a metal's p."}, "notes": ["Our DFT code projects the states on free atoms' orbitals, made orthogonal by Löwdin's method, and our own script averages over energy, so counts and shares are approximate.", "A shell's centre is the mean energy of the middle 80% of its filled states, over all its element's atoms, and its marks are the means around their 10% and 90% points. Its count includes its share of the bonds, so a formally empty shell has one too.", "Energies are from the Fermi level, and states are counted down to −12 eV, or −17 for Sc 3d and Al 3p. A shell may have gaps between its marks, so its centre is a mean and needn't be a level. Weight in a distant band can pull a mark far out, and the centre too.", "Densities of states are of both spins, and are converged to about 5%, except beside narrow peaks and in dips. Those at the Fermi level are averaged over about 0.1 eV, so beside a steep edge they take in its tail.", "The rest of the states lies in shells that aren't named, such as most elements' outer s, or in no orbital, as between the atoms. Most metals' empty p shells aren't projected on, so their neighbours' counts and shares take in part of that weight.", "The d shell of Sc is wide enough to take in part of the neighbours' states, so its weight in the filled states and at the Fermi level can be too high.", "These states are calculated without spin–orbit coupling, which would split Ir 5d."], "values": {"filled_shells": {"Sc 3d": {"electrons_per_atom": 1.8, "centre_eV": -2.41, "lower_mark_eV": -5.1, "upper_mark_eV": -0.3}, "Ir 5d": {"electrons_per_atom": 8.2, "centre_eV": -2.92, "lower_mark_eV": -4.4, "upper_mark_eV": -1.6}, "Al 3p": {"electrons_per_atom": 2.3, "centre_eV": -3.48, "lower_mark_eV": -6.5, "upper_mark_eV": -0.4}}, "states_at_the_fermi_level_per_eV_per_atom": 0.54, "mean_states_per_eV_per_atom_in_ranges_from_the_fermi_level": {"−1.5 to 0 eV": 0.45, "−0.3 to 0 eV": 0.57, "0 to 0.3 eV": 0.53, "0 to 1.5 eV": 0.55}, "shares_at_the_fermi_level_percent": {"Sc 3d": 39, "Al 3p": 29, "Ir 5d": 19, "the rest": 13}, "states_at_the_fermi_level_per_eV_per_atom_of_its_element": {"Sc 3d": 0.63, "Ir 5d": 0.31, "Al 3p": 0.46}}, "structure": {"cell": {"a": 6.43, "b": 4.163, "c": 7.641}, "sites": [["Sc", "4c", 0.0306, 0.25, 0.1748], ["Ir", "4c", 0.2588, 0.25, 0.8755], ["Al", "4c", 0.1428, 0.25, 0.5568]], "relaxed_in": "r²SCAN", "starting_structure": "a calculated one from the Open Quantum Materials Database"}, "ground_state": {"method": "r²SCAN", "program": "our DFT code", "energy_above_hull_meV_per_atom": 21, "magnetic_order": "none"}, "notes_on_the_results": {"notes": ["Within 1.5 eV of the Fermi level the density of states, per eV and atom and averaged over about 0.1 eV, is highest (0.78) at +1.00 eV. Within 1.5 eV of the Fermi level it is lowest (0.30) at −1.00 eV."]}, "run_times": {"this_property": ["Our DFT code, r²SCAN single point with density of states (12 atoms, 270 k-points, 1,440-point k-mesh for the density of states): 24 s on 16 vCPUs (AMD EPYC)."]}}